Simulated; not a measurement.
{"material": "amorphous Co₅₃Fe₂₇Hf₁₄Si₆", "nominal_atomic_percent": {"Co": 53.0, "Fe": 27.0, "Hf": 14.0, "Si": 6.0}, "how_its_cells_were_made": "The learned potential PET-OMat-S 1.0 cooled 4 melts of about 100 atoms (starting temperature 2000 to 2400 K) at 22 to 27 K/ps, with its pressure corrected to DFT's, to 45% of their starting temperature, and then to 300 K in a few ps. VASP, in r²SCAN at one k-point, with collinear spin from a ferromagnetic start, then relaxed each glass's atoms and volume at 0 K. So fast a quench leaves more disorder than a real glass has, and the composition may really crystallise or unmix.", "cell": "Number 4 of 4. One cell's values scatter about the glass's.", "atoms_in_the_cell": {"Co": 54, "Fe": 27, "Hf": 14, "Si": 6}, "structure": {"method": "A learned potential's quench, relaxed in r²SCAN by VASP.", "cubic_cell_side_angstrom": 10.848, "positions_angstrom": {"Co": [[7.05, 2.39, 7.04], [7.43, 1.49, 4.5], [0.73, 9.27, 4.45], [4.93, 8.41, 3.82], [10.04, 4.73, 9.68], [8.52, 2.46, 9.32], [3.4, 1.19, 9.3], [5.27, 7.07, 5.94], [9.35, 2.38, 6.18], [1.89, 8.31, 8.49], [9.44, 8.52, 3.37], [8.96, 9.39, 1.04], [3.16, 6.73, 10.09], [10.32, 10.68, 2.87], [8.23, 8.76, 7.43], [5.79, 1.89, 9.33], [8.66, 6.39, 3.84], [7.24, 7.9, 2.64], [5.85, 3.06, 3.19], [2.51, 0.92, 0.62], [9.07, 7.76, 9.72], [7.88, 5.19, 10.34], [0.91, 2.02, 2.04], [6.13, 6.14, 3.95], [7.57, 0.33, 8.27], [6.89, 10.7, 6.01], [1.9, 1.43, 7.53], [10.4, 1.0, 7.79], [5.18, 8.04, 10.11], [0.36, 6.67, 9.25], [0.55, 7.02, 6.67], [9.9, 5.36, 5.63], [4.54, 4.35, 4.67], [0.35, 10.71, 0.65], [5.27, 10.37, 9.64], [8.15, 2.82, 2.54], [2.57, 3.36, 8.53], [2.19, 5.96, 7.88], [1.79, 10.62, 2.56], [2.66, 8.33, 2.95], [4.15, 10.16, 2.24], [5.5, 10.74, 4.09], [4.81, 0.98, 0.52], [7.38, 9.24, 9.77], [3.05, 10.15, 4.42], [0.67, 4.28, 1.01], [7.69, 6.43, 6.09], [4.71, 4.83, 2.19], [9.6, 1.72, 3.83], [3.6, 6.31, 3.78], [1.71, 5.21, 5.18], [0.56, 8.61, 2.0], [4.7, 9.48, 5.97], [3.5, 0.88, 5.91]], "Fe": [[5.24, 0.68, 7.43], [2.78, 3.13, 5.74], [7.24, 7.35, 0.4], [10.47, 8.91, 8.01], [9.51, 10.64, 9.71], [6.42, 0.98, 2.17], [9.57, 7.88, 5.63], [8.43, 4.33, 7.57], [7.1, 8.53, 5.03], [1.25, 10.1, 6.64], [7.89, 10.31, 3.25], [9.43, 6.46, 7.77], [4.24, 4.97, 8.87], [0.45, 6.89, 3.96], [5.97, 9.15, 7.77], [9.15, 1.22, 1.16], [4.55, 3.01, 7.46], [4.14, 7.5, 8.01], [4.85, 7.34, 1.73], [6.03, 4.79, 6.66], [2.39, 4.12, 3.14], [7.32, 5.34, 2.07], [0.28, 8.58, 10.54], [3.42, 9.96, 7.94], [5.41, 5.65, 10.84], [6.17, 9.56, 1.18], [1.23, 10.62, 9.2]], "Hf": [[7.67, 4.05, 4.8], [10.54, 4.15, 3.44], [9.4, 10.54, 5.72], [3.65, 1.78, 3.06], [1.04, 1.36, 4.81], [3.37, 3.43, 0.33], [2.69, 7.86, 5.69], [9.73, 6.56, 1.25], [0.4, 3.97, 7.28], [6.55, 3.16, 0.59], [2.98, 9.27, 0.11], [0.4, 2.28, 10.08], [6.8, 6.69, 8.51], [2.06, 6.31, 1.48]], "Si": [[1.56, 4.87, 9.85], [6.45, 3.98, 8.86], [9.3, 3.71, 0.79], [3.74, 5.36, 6.51], [5.38, 2.19, 5.33], [7.26, 0.59, 10.64]]}}, "density": {"method": "The volume that VASP's r²SCAN gave after the learned potential's quench.", "known_error": "Against 31 measured amorphous metals it was 3% high on average, and its root-mean-square error in a change was 9%.", "g_per_cm3": 9.57}}